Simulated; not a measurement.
{"series": "Sc on In's site in In2O3, at each charge, as a scatterer of heat", "what_changes": "the charge", "about": "These values are gathered from the members' own records, and the series may have further members that aren't given here. A pair of members is compared in the methods that have both. The methods disagree on it if two put it in opposite orders, each by more than any stated margin, and it's otherwise too close to tell if one is within that margin. Signs are counted likewise. A percentage is null where the mean size is within the margin. Agreement between methods doesn't show that they're right.", "quantities": [{"quantity": "the thermal resistivity that 1e20 defects per cm³ add at 300 K, in m K/kW", "methods_and_checks": ["Each value is from VASP's force constants in that method, our T-matrix for one defect, and phono3py's Boltzmann equation, with our own sum over the three lowest branches. HSE06 and PBEsol take part of their force constants from r²SCAN, so the three aren't independent. Scattering by free carriers is left out, and for dopants that give them the measured added resistivity is typically four times r²SCAN's. For other impurities r²SCAN's is typically off by a factor of 1.6, either way. Both missed our pass mark of 1.5. Defects nearly always lower the conductivity, so the tally of signs says little here."], "members": [{"member": "a charge of +2", "note": "It's at 24d (0.2838, 0, 0.25).", "r²SCAN": 11.1, "HSE06": 9.73, "PBEsol": 11.4}, {"member": "a charge of 0", "note": "It's at 24d (0.2838, 0, 0.25).", "r²SCAN": 2.59, "HSE06": 2.37, "PBEsol": 2.71}], "agreement": {"all methods": {"on_each_member's_sign": {"agree": 2, "disagree": 0}, "on_each_pair's_order": {"agree": 1, "disagree": 0}}, "HSE06 against r²SCAN": {"on_each_member's_sign": {"agree": 2, "disagree": 0}, "on_each_pair's_order": {"agree": 1, "disagree": 0}, "mean_difference": -0.795, "mean_absolute_difference_as_percent_of_the_mean_size": 11.6, "mean_absolute_difference_in_changes_between_members_as_percent_of_their_mean_size": 13.5}, "PBEsol against r²SCAN": {"on_each_member's_sign": {"agree": 2, "disagree": 0}, "on_each_pair's_order": {"agree": 1, "disagree": 0}, "mean_difference": 0.21, "mean_absolute_difference_as_percent_of_the_mean_size": 3.1, "mean_absolute_difference_in_changes_between_members_as_percent_of_their_mean_size": 2.1}}}, {"quantity": "the fall in the conductivity, as a mean over directions, at 300 K with 1e20 defects per cm³, in per cent", "methods_and_checks": ["Each value is from VASP's force constants in that method, our T-matrix for one defect, and phono3py's Boltzmann equation, with our own sum over the three lowest branches. HSE06 and PBEsol take part of their force constants from r²SCAN, so the three aren't independent. Scattering by free carriers is left out, and for dopants that give them the measured added resistivity is typically four times r²SCAN's. For other impurities r²SCAN's is typically off by a factor of 1.6, either way. Both missed our pass mark of 1.5. Defects nearly always lower the conductivity, so the tally of signs says little here."], "members": [{"member": "a charge of +2", "note": "It's at 24d (0.2838, 0, 0.25).", "r²SCAN": 12.5, "HSE06": 10.7, "PBEsol": 12.2}, {"member": "a charge of 0", "note": "It's at 24d (0.2838, 0, 0.25).", "r²SCAN": 3.2, "HSE06": 2.8, "PBEsol": 3.2}], "agreement": {"margin": 1.0, "all methods": {"on_each_member's_sign": {"agree": 2, "disagree": 0}, "on_each_pair's_order": {"agree": 1, "disagree": 0}}, "HSE06 against r²SCAN": {"on_each_member's_sign": {"agree": 2, "disagree": 0}, "on_each_pair's_order": {"agree": 1, "disagree": 0}, "mean_difference": -1.1, "mean_absolute_difference_as_percent_of_the_mean_size": 14.0, "mean_absolute_difference_in_changes_between_members_as_percent_of_their_mean_size": 15.1}, "PBEsol against r²SCAN": {"on_each_member's_sign": {"agree": 2, "disagree": 0}, "on_each_pair's_order": {"agree": 1, "disagree": 0}, "mean_difference": -0.15, "mean_absolute_difference_as_percent_of_the_mean_size": 1.9, "mean_absolute_difference_in_changes_between_members_as_percent_of_their_mean_size": 3.2}}}, {"quantity": "the guest's mean stiffness against being moved alone, as a change in per cent from that of the atom that it replaces", "methods_and_checks": ["Each value is from VASP's force constants in that method, our T-matrix for one defect, and phono3py's Boltzmann equation, with our own sum over the three lowest branches. HSE06 and PBEsol take part of their force constants from r²SCAN, so the three aren't independent. Scattering by free carriers is left out, and for dopants that give them the measured added resistivity is typically four times r²SCAN's. For other impurities r²SCAN's is typically off by a factor of 1.6, either way. Both missed our pass mark of 1.5."], "members": [{"member": "a charge of +2", "note": "It's at 24d (0.2838, 0, 0.25).", "r²SCAN": 16.0, "HSE06": 17.0, "PBEsol": 16.0}, {"member": "a charge of 0", "note": "It's at 24d (0.2838, 0, 0.25).", "r²SCAN": -9.0, "HSE06": -9.0, "PBEsol": -10.0}], "agreement": {"margin": 2.0, "all methods": {"on_each_member's_sign": {"agree": 2, "disagree": 0}, "on_each_pair's_order": {"agree": 1, "disagree": 0}}, "HSE06 against r²SCAN": {"on_each_member's_sign": {"agree": 2, "disagree": 0}, "on_each_pair's_order": {"agree": 1, "disagree": 0}, "mean_difference": 0.5, "mean_absolute_difference_as_percent_of_the_mean_size": 4.0, "mean_absolute_difference_in_changes_between_members_as_percent_of_their_mean_size": 4.0}, "PBEsol against r²SCAN": {"on_each_member's_sign": {"agree": 2, "disagree": 0}, "on_each_pair's_order": {"agree": 1, "disagree": 0}, "mean_difference": -0.5, "mean_absolute_difference_as_percent_of_the_mean_size": 4.0, "mean_absolute_difference_in_changes_between_members_as_percent_of_their_mean_size": 4.0}}}]}